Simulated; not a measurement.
{"formula": "K2Na2NbW3O12", "space_group": "Pmm2", "property": "orbital make-up of the electronic states", "method": {"name": "r²SCAN+U (U = 3 eV on W), with Löwdin's projections of the states", "program": "our DFT code", "known_error": "In our tests on eleven compounds of Cr to Ni, VASP's U, which acts on other orbitals than our DFT code's, gave the d states 1 to 9 points more of the valence edge, in one made the lowest empty state another band's, and moved the d states' centre up by up to 0.4 eV and the anion's p down by up to 0.6 in the five where those were compared, while another choice of orbitals often changes a share by 10 to 60% of itself."}, "notes": ["Our DFT code projects the states on free atoms' orbitals, made orthogonal by Löwdin's method, and our own script averages over energy, so counts and shares are approximate.", "A shell's centre is the mean energy of the middle 80% of its filled states, over all its element's atoms, and its marks are the means around their 10% and 90% points. Its count includes its share of the bonds, so a formally empty shell has one too.", "What a shell has below the lowest energy that is counted, as in the 2s bands of N, O and F, is left out, so its count can be short.", "Energies are from the Fermi level, and states are counted down to −12 eV, or −17 for K 3p. A shell may have gaps between its marks, so its centre is a mean and needn't be a level. Weight in a distant band can pull a mark far out, and the centre too.", "The U lowers the filled states of the shell that it acts on and raises the empty ones, so these figures depend on its size.", "Densities of states are of both spins, and are converged to about 5%, except beside narrow peaks and in dips. Those at the Fermi level are averaged over about 0.1 eV, so beside a steep edge they take in its tail.", "The empty d shell of K isn't projected on, though those of Ca, Sr and Ba are. So the other atoms' figures take in part of that weight, and can read up to about a fifth higher than they would beside one of those three.", "The rest of the states lies in shells that aren't named, such as most elements' outer s, or in no orbital, as between the atoms. Most metals' empty p shells aren't projected on, so their neighbours' counts and shares take in part of that weight.", "These states are calculated without spin–orbit coupling, which would split W 5d.", "The remaining notes are on the crystal's structure and ground state.", "The magnetic orders were compared without spin–orbit coupling, which is strong on W, and can change which is lowest.", "r²SCAN+U can choose the wrong magnetic order, or give one to a crystal that really has none."], "caution": "The crystal's structure or ground state is in some doubt; see the notes after the results.", "structure": {"cell": {"a": 3.924, "b": 7.878, "c": 7.873}, "sites": [["K", "2g", 0, 0.2495, 0], ["Na", "2g", 0, 0.2435, 0.4931], ["Nb", "1c", 0.5, 0, 0.2508], ["W", "1c", 0.5, 0, 0.7464], ["W", "1d", 0.5, 0.5, 0.2525], ["W", "1d", 0.5, 0.5, 0.7466], ["O", "1a", 0, 0, 0.2553], ["O", "1a", 0, 0, 0.7444], ["O", "1b", 0, 0.5, 0.2546], ["O", "1b", 0, 0.5, 0.7453], ["O", "1c", 0.5, 0, 0.5005], ["O", "1c", 0.5, 0, 0.997], ["O", "1d", 0.5, 0.5, 0.0086], ["O", "1d", 0.5, 0.5, 0.4932], ["O", "2h", 0.5, 0.2429, 0.7442], ["O", "2h", 0.5, 0.2524, 0.2551]], "relaxed_in": "r²SCAN+U (U = 3 eV on W)", "starting_structure": "a calculated one from the Materials Project"}, "values": {"filled_shells": {"K 3p": {"electrons_per_atom": 5.9, "centre_eV": -13.88, "lower_mark_eV": -14.0, "upper_mark_eV": -13.7}, "Nb 4d": {"electrons_per_atom": 2.6, "centre_eV": -6.15, "lower_mark_eV": -8.1, "upper_mark_eV": -2.6}, "W 5d": {"electrons_per_atom": 3.3, "centre_eV": -5.96, "lower_mark_eV": -8.4, "upper_mark_eV": -1.0}, "O 2p": {"electrons_per_atom": 4.9, "centre_eV": -5.23, "lower_mark_eV": -7.8, "upper_mark_eV": -3.3}}, "states_at_the_fermi_level_per_eV_per_atom": 0.07, "mean_states_per_eV_per_atom_in_ranges_from_the_fermi_level": {"−1.5 to 0 eV": 0.095, "−0.3 to 0 eV": 0.074, "0 to 0.3 eV": 0.11, "0 to 1.5 eV": 0.27}, "shares_at_the_fermi_level_percent": {"W 5d": 59, "O 2p": 27, "Nb 4d": 11, "the rest": 3}, "states_at_the_fermi_level_per_eV_per_atom_of_its_element": {"Nb 4d": 0.16, "W 5d": 0.27, "O 2p": 0.031}}, "ground_state": {"method": "r²SCAN+U", "program": "our DFT code", "energy_above_hull_meV_per_atom": 16, "magnetic_order": "antiferromagnetic"}, "notes_on_the_results": {"notes": ["Within 1.5 eV of the Fermi level the density of states, per eV and atom and averaged over about 0.1 eV, is highest (0.42) at +1.05 eV. Within 1.5 eV of the Fermi level it is lowest (0.069) at −0.55 eV.", "The remaining notes are on the crystal's structure and ground state.", "The lowest calculated mixture of competing phases rests on the fitted energy of W, with which that metal's compounds are usually off by 0.1 eV for each of its atoms, and seldom by over 0.3. Alloys and other metal-rich compounds of W are left out in r²SCAN+U, and one of them might lower the mixture.", "The electrons with a U may settle in several states, and this is the lowest that a search found in this cell.", "The ground state's Fermi level lies about 2.1 eV above a gap of about 0.6 eV, with 6 electrons between them for every 40 atoms.", "The crystal comes out as a metal with its U, which suits insulators: a U favours moments, and an order of charges or orbitals that would open a gap can be missed."]}, "run_times": {"this_property": ["Our DFT code, r²SCAN+U single point with density of states (40 atoms, 135 k-points, 765-point k-mesh for the density of states, spin-polarised): 9.6 min on 16 vCPUs (Intel Xeon)."]}}